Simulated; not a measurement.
{"formula": "Sr4LaY3Te8", "space_group": "R-3m", "property": "relaxed structure and formation energy", "method": {"name": "r²SCAN+rVV10", "program": "dft"}, "notes": ["A learned potential took the relaxation's first steps, and DFT finished it. No distortion of lower symmetry was looked for, except any that an order of spins or orbitals brings, so the crystal may be unstable against one.", "The values with spin–orbit coupling rest on a further run, with no atom moved. All the others leave it out.", "The hull is built from a list of measured and predicted phases of these elements, in the same method. Most of those were relaxed by a learned potential and then loosely by DFT, which in a few left the potential's cell as it was.", "In our tests the cohesive energies of 22 transition metals missed by 0.4 eV per atom on average, and a compound carries its elements' errors in proportion.", "The states at the Fermi level are averaged over about 0.1 eV.", "A label such as Sr1 counts that element's sites, in the structure's order.", "Our list of phases has no other structure of this formula, so none was compared."], "structure": {"cell": {"a": 8.997, "c": 22.595}, "sites": [["Sr", "3a", 0, 0, 0], ["Sr", "9e", 0.5, 0, 0], ["La", "3b", 0, 0, 0.5], ["Y", "9d", 0.5, 0, 0.5], ["Te", "6c", 0, 0, 0.2439], ["Te", "18h", 0.1626, 0.8374, 0.0876]], "relaxed_in": "r²SCAN+rVV10", "before_relaxation": {"source": "a calculated one from the Alexandria database", "space_group": "R-3m", "cell": {"a": 9.048, "c": 22.756}, "sites": [["Sr", "3a", 0, 0, 0], ["Sr", "9e", 0.5, 0, 0], ["La", "3b", 0, 0, 0.5], ["Y", "9d", 0.5, 0, 0.5], ["Te", "6c", 0, 0, 0.2436], ["Te", "18h", 0.1627, 0.8373, 0.088]]}}, "values": {"formation_energy_eV_per_atom": -1.798, "energy_above_hull_meV_per_atom": 44, "cohesive_energy_eV_per_atom": 4.61, "band_gap_eV": 0.0, "states_at_fermi_level_per_eV_per_atom": 0.43, "unenhanced_sommerfeld_coefficient_mJ_per_K2_per_mol_of_atoms": 1.01, "density_g_per_cm3": 5.59, "volume_Å3_per_atom": 33.0, "magnetic_order": "none", "formation_energy_with_spin_orbit_eV_per_atom": -1.79, "band_gap_with_spin_orbit_eV": 0.0, "states_at_fermi_level_with_spin_orbit_per_eV_per_atom": 0.43, "dimensions_of_bonding": 3, "is_polar": false, "nearest_neighbours_Å": {"Y–Te": 3.13, "La–Te": 3.2, "Sr–Te": 3.22}, "neighbours": {"Sr1": "6 Te at 3.22 Å [SrTe₆ octahedron, angles 86 to 94°]", "Sr2": "6 Te at 3.29 Å [SrTe₆ octahedron, angles 86 to 94°]", "La": "6 Te at 3.20 Å [LaTe₆ octahedron]", "Y": "6 Te at 3.13 Å [YTe₆ octahedron]", "Te1": "3 Y at 3.13 Å and 3 Sr at 3.29 Å", "Te2": "2 Y at 3.13 Å, 1 La at 3.20 Å and 3 Sr (1 at 3.22 and 2 at 3.29 Å)"}, "lowest_mixture_of_other_formulas": [{"formula": "SrTe", "space_group": "Fm-3m", "share_of_atoms": 0.5, "formation_energy_eV_per_atom": -2.04, "structure_is_from": "the Materials Project"}, {"formula": "YTe", "space_group": "P6_3/mmc", "share_of_atoms": 0.375, "formation_energy_eV_per_atom": -1.578, "structure_is_by_analogy": true}, {"formula": "LaTe", "space_group": "Fm-3m", "share_of_atoms": 0.125, "formation_energy_eV_per_atom": -1.842, "structure_is_from": "the Materials Project"}], "energy_above_that_mixture_meV_per_atom": 44}, "notes_on_the_results": {"notes": ["Through its 6 Te, Sr1 shares edges with 6 Sr and 6 Y, and corners with 6 La. Through its 6 Te, Sr2 shares edges with 6 Sr, 2 La and 4 Y, and corners with 6 Y. Through its 6 Te, La shares edges with 6 Sr and 6 Y, and corners with 6 Sr. Through its 6 Te, Y shares edges with 6 Sr, 2 La and 4 Y, and corners with 6 Sr.", "The formation energy is relative to fcc Sr (ferromagnetic in r²SCAN+rVV10, unlike the real metal; the moments lower that metal by about 8 meV per Sr atom), double hcp La, hcp Y (ferromagnetic in r²SCAN+rVV10, unlike the real metal; the moments lower that metal by about 40 meV per Y atom) and trigonal Te.", "The YTe in the mixture lies 35 meV per atom below a measured form, which is in space group Fm-3m (COD 9008769).", "No lower state came from starting with parallel or opposed spins. The first, coarse run had moments, which died in the relaxation."], "on_the_method": {"known_error": "On compounds with a large volume per atom in our tests, it missed measured formation enthalpies by 0.06 eV per atom and volumes by 1.7% on average. Its competing phases and elements may have used any of our builds. Put on one zero, their energies agreed within 0.13 meV per atom in nine of ten, but about one magnetic run in fifty ended in another state."}}, "run_times": {"relaxation_and_ground_state": ["The learned potential PET-MAD, first guess at the structure, which DFT may not use (16 atoms): 22 s on 4 vCPUs (Intel Xeon).", "r²SCAN+rVV10 single point, 2 runs (16 atoms): 30 s (4×4×4 k-mesh, light settings) and 40 s (16 k-points, spin-polarised) on 4 vCPUs (Intel Xeon).", "r²SCAN+rVV10 single point, 7 runs: from 10 s (16 atoms, 4×4×4 k-mesh, spin-polarised, light settings) to 23 s (32 atoms, 32 k-points, spin-polarised, light settings) on 16 vCPUs, summing to 2.2 min.", "r²SCAN+rVV10 relaxation, 2 runs (16 atoms, 4×4×4 k-mesh, spin-polarised, 5 steps): 19 to 31 s each on 16 vCPUs.", "r²SCAN+rVV10 single point with band energies (16 atoms, 108 k-points, bands at 60 k-points): 14 s on 16 vCPUs (AMD EPYC).", "r²SCAN+rVV10 single point with density of states (16 atoms, 50 k-points, 400-point k-mesh for the density of states): 23 s on 16 vCPUs (Intel Xeon).", "r²SCAN+rVV10+SOC single point with density of states (16 atoms, 50 k-points, 400-point k-mesh for the density of states): 65 s on 16 vCPUs (Intel Xeon).", "Together these used 81 vCPU-minutes."]}}